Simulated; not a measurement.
{"formula": "Ag5CuS3", "space_group": "C2/m", "property": "relaxed structure and formation energy", "method": {"name": "r²SCAN", "program": "dft", "known_error": "On compounds other than oxides and halides in our tests, it missed measured formation enthalpies by 0.06 eV per atom and volumes by 1.6% on average. Its competing phases and elements may have used any of our builds. Put on one zero, their energies agreed within 0.13 meV per atom in nine of ten, but about one magnetic run in fifty ended in another state."}, "notes": ["A learned potential took the relaxation's first steps, and DFT finished it. No distortion of lower symmetry was looked for, except any that an order of spins or orbitals brings, so the crystal may be unstable against one.", "The hull is built from a list of measured and predicted phases of these elements, in the same method. Most of those were relaxed by a learned potential and then loosely by DFT, which in a few left the potential's cell as it was.", "In our tests the cohesive energies of 22 transition metals missed by 0.4 eV per atom on average, and a compound carries its elements' errors in proportion.", "A label such as Ag1 counts that element's sites, in the structure's order.", "The formation energy is relative to fcc Ag, fcc Cu and orthorhombic S₈.", "Our list of phases has no other structure of this formula, so none was compared.", "r²SCAN puts Cu's and Ag's filled d levels too high, so such a compound's gap is typically 0.6 to 1.1 eV too narrow, and can close."], "caution": "Some of these results are doubtful; see the notes after them.", "values": {"formation_energy_eV_per_atom": -0.066, "energy_above_hull_meV_per_atom": 82, "cohesive_energy_eV_per_atom": 3.08, "band_gap_eV": 0.0, "states_at_fermi_level_per_eV_per_atom": 0.009, "unenhanced_sommerfeld_coefficient_mJ_per_K2_per_mol_of_atoms": 0.02, "density_g_per_cm3": 6.48, "volume_Å3_per_atom": 19.9, "magnetic_order": "none", "dimensions_of_bonding": 3, "is_polar": false, "nearest_neighbours_Å": {"Cu–S": 2.23, "Ag–S": 2.4}, "neighbours": {"Ag1": "3 S (1 at 2.51 and 2 at 2.72 Å) and 5 Ag (1 at 2.94, 2 at 3.07 and 2 at 3.09 Å)", "Ag2": "3 S (1 at 2.40, 1 at 2.45 and 1 at 2.95 Å, the nearest two 166° apart), 1 Cu at 2.85 Å and 5 Ag (1 at 2.93, 2 at 3.02 and 2 at 3.07 Å)", "Ag3": "3 S (1 at 2.45, 1 at 2.54 and 1 at 2.91 Å, the nearest two 162° apart) and 6 Ag at 2.88 to 3.09 Å", "Ag4": "3 S (1 at 2.53 and 2 at 2.58 Å), 2 Ag at 2.88 and 3.02 Å and 1 Cu at 2.97 Å", "Cu": "3 S (1 at 2.23, 1 at 2.26 and 1 at 2.43 Å) and 3 Ag (1 at 2.85 and 2 at 2.97 Å) [distorted CuS₃ trigonal plane]", "S1": "2 Cu at 2.23 Å (180° apart) and 4 Ag (2 at 2.51 and 2 at 2.95 Å)", "S2": "2 Cu at 2.26 Å (180° apart) and 4 Ag at 2.58 Å [SCu₂Ag₄ octahedron, angles 75 to 105°]", "S3": "1 Cu at 2.43 Å and 5 Ag (4 at 2.45 to 2.54 and 1 at 2.91 Å)", "S4": "6 Ag at 2.40 to 2.72 Å"}, "lowest_mixture_of_other_formulas": [{"formula": "Ag2S", "space_group": "Cmcm", "share_of_atoms": 0.667, "formation_energy_eV_per_atom": -0.125, "structure_is_from": "the Materials Project"}, {"formula": "CuS", "space_group": "R-3m", "share_of_atoms": 0.222, "formation_energy_eV_per_atom": -0.293, "structure_is_from": "our own calculations"}, {"formula": "Ag", "share_of_atoms": 0.111}], "energy_above_that_mixture_meV_per_atom": 82}, "structure": {"cell": {"a": 10.852, "b": 7.957, "c": 8.437, "beta": 100.43}, "sites": [["Ag", "4g", 0, 0.315, 0], ["Ag", "4i", 0.2758, 0, 0.0948], ["Ag", "4i", 0.4876, 0, 0.6749], ["Ag", "8j", 0.1449, 0.2072, 0.6821], ["Cu", "4i", 0.0721, 0, 0.2649], ["S", "2a", 0, 0, 0], ["S", "2c", 0, 0, 0.5], ["S", "4i", 0.2927, 0, 0.3884], ["S", "4i", 0.3129, 0, 0.8228]], "relaxed_in": "r²SCAN", "before_relaxation": {"source": "a calculated one from the Alexandria database", "space_group": "C2/m", "cell": {"a": 10.93, "b": 8.084, "c": 8.539, "beta": 100.9}, "sites": [["Ag", "4g", 0, 0.3144, 0], ["Ag", "4i", 0.2742, 0, 0.0914], ["Ag", "4i", 0.4875, 0, 0.6762], ["Ag", "8j", 0.1459, 0.2082, 0.6803], ["Cu", "4i", 0.0701, 0, 0.2649], ["S", "2a", 0, 0, 0], ["S", "2c", 0, 0, 0.5], ["S", "4i", 0.2925, 0, 0.3847], ["S", "4i", 0.312, 0, 0.8205]]}}, "notes_on_the_results": {"notes": ["The states at the Fermi level are averaged over about 0.1 eV. The mesh of k-points doesn't resolve so few, so they and the Sommerfeld coefficient are only rough.", "Through their 3 S, Ag1 and Ag3 each share an edge with 1 Ag, and corners with 11 Ag (Ag–S–Ag 69 to 180°) and 2 Cu. Through its 3 S, Ag2 shares an edge with 1 Cu, and corners with 12 Ag (Ag–S–Ag 72 to 180°) and 1 Cu. Through its 3 S, Ag4 shares an edge with 1 Ag, and corners with 10 Ag (Ag–S–Ag 69 to 180°) and 3 Cu. Through its 3 S, Cu shares an edge with 1 Ag, and corners with 11 Ag and 2 Cu (Cu–S–Cu 180°).", "The CuS in the mixture lies 8 meV per atom below a measured form, which is in space group P6_3/mmc (COD 9009723).", "No lower state came from starting with parallel spins.", "Any gap is under 0.05 eV, as the valence and conduction bands touch or nearly do."]}, "run_times": {"relaxation_and_ground_state": ["The learned potential PET-MAD, first guess at the structure, which DFT may not use (18 atoms): 13 s on 4 vCPUs (AMD EPYC).", "r²SCAN single point (18 atoms, 30 k-points, spin-polarised): 32 s on 4 vCPUs (AMD EPYC).", "r²SCAN single point, 4 runs (18 atoms): from 9 s (108 k-points, light settings) to 21 s (288 k-points) on 16 vCPUs (AMD EPYC), summing to 61 s.", "r²SCAN relaxation (18 atoms, 128 k-points, 6 steps): 24 s on 16 vCPUs (AMD EPYC).", "r²SCAN single point with band energies, 2 runs (18 atoms, 144 k-points): 16 s (bands at 11 k-points) and 44 s (bands at 164 k-points) on 16 vCPUs (AMD EPYC).", "Together these used 42 vCPU-minutes."]}}